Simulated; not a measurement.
{"formula": "KInPuCl5", "space_group": "P-1", "property": "band gap", "method": {"name": "HSE06, without phonons or spin–orbit coupling", "program": "dft", "known_error": "We have no test on such magnets, and in our tests on four magnetic dioxides of actinides HSE06 missed the measured gap by 0.3 eV on average."}, "notes": ["The least direct gap is taken within one spin.", "Spin–orbit coupling, which is left out, splits a partly filled f shell, and may change this gap markedly.", "Coordinates of k are in the reciprocal axes of the conventional cell.", "The remaining notes are on the crystal's structure and ground state.", "A partly filled 5f shell has several states in r²SCAN, and a calculation can end in one that is up to 0.1 eV per atom above the lowest, with another gap and another ranking of the magnetic orders.", "r²SCAN puts the filled 5f levels of plutonium too high and the empty ones too low, so the real gap may be much wider than r²SCAN's, as it was by 1.5 to 2 eV in our tests of three dioxides.", "r²SCAN+rVV10 can choose the wrong magnetic order, or give one to a crystal that really has none."], "caution": "The crystal's structure or ground state is in some doubt; see the notes after the results.", "structure": {"cell": {"a": 7.208, "b": 7.245, "c": 10.954, "alpha": 112.97, "beta": 90.34, "gamma": 107.76}, "sites": [["K", "2i", 0.3267, 0.6902, 0.1709], ["In", "2i", 0.3161, 0.6776, 0.689], ["Pu", "1a", 0, 0, 0], ["Pu", "1b", 0, 0, 0.5], ["Cl", "2i", 0.1038, 0.6509, 0.4147], ["Cl", "2i", 0.1069, 0.65, 0.9117], ["Cl", "2i", 0.082, 0.0368, 0.2602], ["Cl", "2i", 0.3755, 0.2419, 0.03], ["Cl", "2i", 0.3692, 0.2716, 0.6085]], "relaxed_in": "r²SCAN+rVV10", "starting_structure": "a calculated one from the Alexandria database"}, "values": {"band_gap_eV": 3.28, "gap_type": "indirect, but nearly direct", "valence_top_at": "Γ", "conduction_bottom_at": "zone-boundary point k = (0, 0.5, 0)", "least_direct_gap_eV": 3.29, "least_direct_gap_at": "Γ", "band_gap_with_spin_orbit_eV": null}, "ground_state": {"method": "r²SCAN+rVV10", "program": "dft", "energy_above_hull_meV_per_atom": 70, "band_gap_eV": 1.01, "band_gap_with_spin_orbit_eV": 0.86, "magnetic_order": "ferromagnetic", "kind_of_order_is_decided_in_this_method": false}, "notes_on_the_results": {"notes": ["Both edges belong to the majority spin.", "HSE06 with spin–orbit coupling isn't set up here for magnets. The change that the coupling makes in r²SCAN+rVV10 would leave a gap of 3.13 eV, but what it does to this partly filled shell there needn't hold in HSE06.", "The remaining notes are on the crystal's structure and ground state.", "The crystal's relaxation moved far from the starting structure.", "The ground state's moments on plutonium are the spins alone, without the orbital moments that spin–orbit coupling brings. The real moments on plutonium, and their order, may be quite different, or they may vanish.", "The magnetic order is undecided, since the lowest states are too close to rank with confidence.", "The magnetic order is in doubt, since the runs that ranked the orders may have filled the orbitals differently."]}, "run_times": {"this_property": ["HSE06 single point with band energies, 2 runs (16 atoms, 18 k-points, bands at 6 k-points, spin-polarised): 17 to 35 min each on 16 vCPUs (Intel Xeon).", "PBEsol+U single point, 2 runs (16 atoms, 8 k-points, spin-polarised): 44 s to 3.5 min each on 4 vCPUs (Intel Xeon).", "PBEsol+U search for the lowest filling of the orbitals (16 atoms, 8 k-points, spin-polarised, light settings): 7.2 min on 4 vCPUs (Intel Xeon).", "Together these used 15 vCPU-hours."]}}